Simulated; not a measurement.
{"formula": "Sc2Ir5InSi2", "space_group": "P4/mbm", "property": "optical response and colour of a metal", "method": {"name": "r²SCAN", "program": "dft", "known_error": "In our tests on 21 metals, its reflectance near 633 nm missed the measured one by 4 percentage points in the median, but by 19 to 28 in copper, TiN and AuAl₂, and in an earlier test by 38 in VN."}, "notes": ["The spectrum is that of independent particles, without local fields or spin–orbit coupling. The free electrons' damping isn't calculated, but taken as 0.1 eV. The transitions between bands are smeared by 0.1 eV, and their lifetimes, which would smooth peaks and dips, are left out.", "A reflectance is a flat surface's at normal incidence, and the colour is that of its mirror reflection in daylight. They and ε are means over polarisations. The film is free-standing and has that mean ε, and the sunlight is AM1.5G. The sphere is far smaller than the wavelength, and a value for a range is a mean over photon energy.", "The lowest plasmon is taken as the first energy at which ε₁ rises through zero with an ε₂ under 2, or under 5 if that zero is sharp. The strongest peak of energy loss can lie far higher. Over 8 eV ε₁ often grazes zero, so the plasmon can be many eV wide, and another zero could have counted. Its energy hasn't been tested against measurement."], "caution": "Some of these results are doubtful; see the notes after them.", "values": {"unscreened_plasma_energy_of_free_electrons_eV": 4.08, "least_unscreened_plasma_energy_over_polarisations_eV": 1.71, "polarisation_of_plasmon_and_onset": "along c", "lowest_plasmon_eV": 19.46, "interband_onset_eV": null, "reflectance_percent": {"450 nm": 45, "550 nm": 52, "633 nm": 56, "650 nm": 56}, "permittivity_at_633_nm": {"ε1": 6.1, "ε2": 13}, "interband_ε2": {"0.5 eV": 60, "0.75 eV": 42, "1 eV": 27, "1.25 eV": 20, "1.5 eV": 16, "2 eV": 13, "3 eV": 15, "5 eV": 11}, "colour_CIELAB": {"L*": 77, "a*": 1, "b*": 7, "C*": 7}, "sunlight_absorbed_by_an_opaque_piece_percent": 44, "daylight_through_a_10_nm_film_percent": 28, "width_of_hyperbolic_range_eV": 0.0, "absorption_of_a_small_sphere_in_water_um2_per_um3": {"400 to 700 nm": 15, "700 to 1350 nm": 3.6}, "mean_interband_ε2_from_800_to_2500_nm": 31}, "structure": {"cell": {"a": 9.476, "c": 3.502}, "sites": [["Sc", "4g", 0.1741, 0.6741, 0], ["Ir", "2c", 0, 0.5, 0.5], ["Ir", "8j", 0.0709, 0.2139, 0.5], ["In", "2a", 0, 0, 0], ["Si", "4g", 0.3754, 0.8754, 0]], "relaxed_in": "r²SCAN", "starting_structure": "a calculated one from the Alexandria database"}, "ground_state": {"method": "r²SCAN", "program": "dft", "energy_above_hull_meV_per_atom": 9, "magnetic_order": "none"}, "notes_on_the_results": {"notes": ["The free electrons' plasma energy is 4.08 eV (1.7 across c and 6.6 along c). The plasmon is given for light polarised along c, where the crystal conducts best. That polarisation's ε₁ first rises through zero at 2.59 eV, but with an ε₂ of 7.1 that is too damped to count as a plasmon. The lowest zero that is sharp, or has little loss, is the plasmon at 19.46 eV.", "Up to 8 eV, the mean ε₂ of the transitions between bands has a local peak of 18 at 2.4 eV. For light polarised along c, the ε₂ of the transitions between bands is already over 1 at 0.3 eV, the lowest energy that is looked at, so no onset is given. A clear window, in which it stays under 1 just above the plasmon, is looked for only where the plasmon lies under 5 eV.", "At 633 nm, by axis, ε is 15 + 16i across c and −12 + 6.9i along c. Depending on the polarisation, it reflects 45% across c and 77% along c, a contrast of 32 points.", "The absorption of a small sphere of it in water has no strong, clear peak between 0.5 and 5 eV, but rises to 44 μm² per μm³ by 5 eV. The sphere's plasmon needs ε₁ near −3.5 and a small ε₂.", "From 0.3 eV, the lowest energy that is looked at, to 2.58 eV, ε₁ is negative for one polarisation and positive for another, and that is the widest of several such stretches. But to count as hyperbolic it has to be larger in size than ε₂ in both, and no such range is 0.05 eV wide. Within that stretch it comes nearest at 1.96 eV, where ε is 15 + 16i across c and −12 + 6.9i along c.", "Its free electrons move almost only along one direction. Such a metal often opens a gap by a Peierls distortion, which needs a larger cell or less symmetry than the relaxation allows."]}, "run_times": {"this_property": ["r²SCAN single point with independent-particle optics (20 atoms, 192 k-points, 96-point k-mesh for the optics, 299 bands, k·p interpolation between the k-points): 4.8 min on 4 vCPUs (AMD EPYC)."]}}